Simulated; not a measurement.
{"formula": "Ca2AgRuO6", "space_group": "R3", "property": "effective masses", "method": {"name": "r²SCAN without spin–orbit coupling or phonons, as the bare bands' conductivity masses, averaged over each edge's carriers at 300 K", "program": "The DFT code and BoltzTraP2 26.3.1", "known_error": "We have no test on magnets or on bands as narrow as its holes', whose masses depend strongly on the functional, and whose real carriers often hop as small polarons."}, "notes": ["A carrier's mass is the harmonic mean over directions.", "The distance to the next band is the least at one k-point, among the states within 0.1 eV of the edge.", "A density-of-states mass is that of one band with both spins which would hold as many carriers.", "The moments are held in their order, which a real crystal may have lost at 300 K. Another order, even of nearly the same energy, can halve or double a heavy mass.", "Coordinates of k are in the reciprocal axes of the conventional cell.", "The remaining notes are on the crystal's structure and ground state.", "r²SCAN can choose the wrong magnetic order, or give one to a crystal that really has none."], "caution": "Some of these results are doubtful; see the notes after them.", "values": {"electron_mass_mₑ": 1.7, "electron_masses_by_direction_mₑ": {"in the ab plane": 2.2, "along c": 1.2}, "electron_density_of_states_mass_mₑ": 3.5, "effective_density_of_conduction_states_at_300_K_per_cm3": 1.6e+20, "conduction_bottom_at": "near k = (0.06, 0.34, 0.69)", "distance_to_the_next_conduction_band_of_its_spin_eV": 0.16, "distance_to_the_conduction_bottom_of_the_other_spin_eV": 0.79, "hole_mass_mₑ": 3.5, "hole_masses_by_direction_mₑ": {"in the ab plane": 3.8, "along c": 3.0}, "hole_density_of_states_mass_mₑ": 6.9, "effective_density_of_valence_states_at_300_K_per_cm3": 4.5e+20, "valence_top_at": "near k = (0.25, 0.32, 1.02)", "distance_to_the_next_valence_band_of_its_spin_eV": 0.15, "distance_to_the_valence_top_of_the_other_spin_eV": 0.25}, "structure": {"cell": {"a": 5.604, "c": 13.826}, "sites": [["Ag", "3a", 0, 0, 0], ["Ca", "3a", 0, 0, 0.2308], ["Ca", "3a", 0, 0, 0.7328], ["Ru", "3a", 0, 0, 0.5077], ["O", "9b", 0.0356, 0.7497, 0.6], ["O", "9b", 0.0769, 0.3458, 0.1086]], "relaxed_in": "r²SCAN", "starting_structure": "a calculated one from the Alexandria database"}, "ground_state": {"method": "r²SCAN", "program": "dft", "energy_above_hull_meV_per_atom": 80, "magnetic_order": "ferrimagnetic"}, "notes_on_the_results": {"notes": ["The gap of these bands, 0.22 eV, is well under HSE06's, 1.06, but HSE06 can overstate the gaps of such compounds, so either may be the nearer.", "The real crystal may be a metal, without these band edges.", "The remaining notes are on the crystal's structure and ground state.", "Without a U, the gap in r²SCAN of a compound with moments on an open d shell can be several times too narrow.", "The ground state leaves out spin–orbit coupling, which is strong on Ru, and can change or remove the moments, and with them the order and any gap."]}, "run_times": {"this_property": ["r²SCAN single point with band energies, 6 runs (10 atoms, 7×7×7 k-mesh, spin-polarised): from 10 s (bands at 2 k-points) to 33 s (bands at 320 k-points) on 16 vCPUs (AMD EPYC), summing to 2.1 min.", "BoltzTraP2, band interpolation and Boltzmann transport (10 atoms, 7 bands, 576 irreducible k-points): 9 s on 4 vCPUs (AMD EPYC).", "Together these used 35 vCPU-minutes."]}}